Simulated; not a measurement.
{"material": "amorphous Ga₁O₁.₂₉N₀.₁₄ on 4H-SiC", "family": "amorphous insulators on GaN and silicon carbide", "design": {"channel": "4H-SiC", "host": "Ga", "guest": null, "share": 0.3, "nitrogen": 0.1}, "what": "one cell of amorphous Ga₁O₁.₂₉N₀.₁₄", "formula": "Ga51N7O66", "method": "Quenched from the melt with the learned potential PET-MAD, which also gave the vibrations, and relaxed with its cell in r²SCAN (our DFT code). The gap with vibrations is from one snapshot, so its difference from the gap at rest is noisy. A gap is at Γ. It passes over one filled level for every 20 anions, and up to as many empty ones that are spread over fewer than ten atoms. The optical permittivity is from r²SCAN in VASP.", "check_against_measurements": {"summary": "Barriers for holes were compared with 18 photoemission values from three groups, mostly of simple oxides on GaN. A change of insulator within one group's values was 0.63 eV off, against 1.03 eV for predicting no change, but among the metal oxides alone it was hardly better than predicting no change. Barriers for electrons failed the same check (1.6 eV off, no better than no change), and oxynitrides, the interface's own dipole and the other properties are unchecked.", "properties": {"barrier for holes": {"bar": "missed, with an error in a change of 0.63 eV, where 0.5 was allowed and predicting no change gives 1.03", "least_change_taken_as_resolved": "0.65 eV"}}, "failed": {"barrier for electrons": "an error in a change of 1.63 eV, against a bar of 0.50 and 1.60 for predicting no change"}}, "known_limit": "Against 12 measured cases on GaN and SiC, ten of this method's conduction edges were within about 0.8 eV, as often high as low. MgO's was about 3 eV too low, and that of an oxide of Al and Ti 1.5 eV too high. So a change in the barrier for electrons between insulators was no better than predicting none.", "caveats": ["By our own rule, a cell is partly crystallised if its cations' strongest Bragg peak is over half a perfect crystal's. Glassy ones have 0.15 to 0.4 of it, and some lie between.", "The hybrid's gaps of these glasses can miss those of real films by about 2 eV either way. Silica's is 9.9 eV against a measured 8.9 (Afanas'ev and Stesmans, 2000), and MgO's barriers on GaN are 2.3 eV for holes and 0.1 for electrons, against a measured 1.2 and 2.8 (Supardan and colleagues, 2019)."], "quench_ps": 14.7, "partly_crystallised": false, "density_g_cm3": 4.854, "optical_permittivity_zz": 3.485, "gap_ev": {"r2scan": 2.521, "hse06": 3.635, "dielectric_dependent_pbe0": 4.724, "dielectric_dependent_pbe0_with_vibrations": 4.622}, "cations": {"Ga": {"anions_around": 4.275, "median_bond_angstrom": 1.883}}, "largest_force_left_ev_angstrom": 0.035, "structure_from_learned_potential": {"lattice_angstrom": [[11.739, 0.0, 0.0], [0.0, 11.739, 0.0], [0.0, 0.0, 11.739]], "sites_fractional": [["O", 0.6149, 0.4731, 0.9481], ["Ga", 0.474, 0.2905, 0.6323], ["N", 0.991, 0.0091, 0.9724], ["Ga", 0.9401, 0.8911, 0.8657], ["Ga", 0.315, 0.0802, 0.7054], ["Ga", 0.9012, 0.1776, 0.9729], ["Ga", 0.0657, 0.4996, 0.599], ["O", 0.928, 0.7129, 0.301], ["O", 0.83, 0.3395, 0.3298], ["O", 0.4692, 0.0815, 0.7499], ["Ga", 0.9919, 0.7564, 0.6723], ["Ga", 0.6126, 0.4582, 0.7826], ["Ga", 0.8526, 0.8627, 0.3036], ["Ga", 0.8604, 0.5319, 0.7541], ["O", 0.0256, 0.6271, 0.0789], ["O", 0.8556, 0.1621, 0.6659], ["Ga", 0.2977, 0.8178, 0.6199], ["O", 0.575, 0.5551, 0.6679], ["Ga", 0.2008, 0.4671, 0.3795], ["O", 0.6071, 0.3772, 0.4157], ["O", 0.3925, 0.5761, 0.8069], ["Ga", 0.7285, 0.9504, 0.0198], ["Ga", 0.5196, 0.986, 0.248], ["Ga", 0.1283, 0.2946, 0.9179], ["Ga", 0.3404, 0.4103, 0.1642], ["Ga", 0.6772, 0.8967, 0.7842], ["Ga", 0.6714, 0.9021, 0.4785], ["Ga", 0.2421, 0.9276, 0.2949], ["O", 0.1144, 0.9722, 0.3974], ["O", 0.4951, 0.1525, 0.5261], ["O", 0.3247, 0.2296, 0.6472], ["O", 0.3871, 0.9137, 0.1971], ["Ga", 0.0151, 0.0827, 0.3465], ["O", 0.3884, 0.697, 0.5758], ["O", 0.4364, 0.4257, 0.5597], ["O", 0.0169, 0.5264, 0.7488], ["O", 0.8725, 0.5742, 0.9131], ["Ga", 0.7787, 0.4556, 0.9642], ["O", 0.6169, 0.9821, 0.9013], ["N", 0.3069, 0.9773, 0.5801], ["N", 0.0457, 0.4726, 0.4296], ["O", 0.3852, 0.0275, 0.9908], ["Ga", 0.2264, 0.3453, 0.6698], ["Ga", 0.4679, 0.4722, 0.409], ["Ga", 0.3869, 0.6987, 0.4133], ["Ga", 0.9937, 0.203, 0.5973], ["O", 0.525, 0.6231, 0.3732], ["Ga", 0.9929, 0.3306, 0.3505], ["O", 0.5409, 0.1489, 0.2458], ["O", 0.6449, 0.7541, 0.5269], ["O", 0.3215, 0.8024, 0.7757], ["O", 0.4878, 0.36, 0.7876], ["O", 0.9987, 0.231, 0.8683], ["O", 0.9847, 0.4079, 0.2077], ["O", 0.6314, 0.9906, 0.1362], ["Ga", 0.0854, 0.489, 0.127], ["O", 0.8681, 0.8289, 0.1252], ["Ga", 0.6611, 0.6826, 0.6631], ["Ga", 0.1906, 0.7777, 0.8609], ["Ga", 0.1417, 0.9648, 0.5506], ["O", 0.315, 0.0727, 0.3421], ["O", 0.6296, 0.2457, 0.6599], ["O", 0.7026, 0.8144, 0.3209], ["O", 0.7826, 0.5691, 0.4135], ["O", 0.0771, 0.3263, 0.6315], ["O", 0.1915, 0.6271, 0.9142], ["Ga", 0.7773, 0.2963, 0.684], ["O", 0.8362, 0.3917, 0.5739], ["O", 0.2584, 0.3253, 0.4085], ["O", 0.8276, 0.9399, 0.4573], ["O", 0.3153, 0.2537, 0.1757], ["O", 0.1366, 0.8215, 0.6168], ["O", 0.6759, 0.3067, 0.1654], ["Ga", 0.3541, 0.8814, 0.0453], ["O", 0.1873, 0.0529, 0.782], ["O", 0.9219, 0.9986, 0.2501], ["O", 0.4364, 0.7641, 0.9918], ["Ga", 0.5025, 0.3615, 0.9496], ["Ga", 0.8875, 0.6663, 0.1447], ["O", 0.133, 0.4311, 0.9927], ["O", 0.0891, 0.2022, 0.2714], ["Ga", 0.2765, 0.4977, 0.9006], ["O", 0.7916, 0.5383, 0.1291], ["O", 0.9032, 0.8891, 0.7048], ["N", 0.6882, 0.9723, 0.6379], ["O", 0.2126, 0.8873, 0.9698], ["Ga", 0.4052, 0.0379, 0.4672], ["Ga", 0.5033, 0.083, 0.901], ["Ga", 0.5908, 0.0952, 0.6388], ["O", 0.1472, 0.9333, 0.1729], ["Ga", 0.4449, 0.7249, 0.8451], ["Ga", 0.9437, 0.6051, 0.4153], ["Ga", 0.6708, 0.6771, 0.3899], ["Ga", 0.351, 0.1693, 0.052], ["O", 0.3263, 0.5549, 0.4022], ["N", 0.7657, 0.4085, 0.7962], ["O", 0.23, 0.4976, 0.6256], ["Ga", 0.0018, 0.9367, 0.1213], ["Ga", 0.6362, 0.1624, 0.1056], ["O", 0.2054, 0.1727, 0.9889], ["O", 0.3761, 0.4357, 0.0136], ["Ga", 0.7569, 0.4136, 0.4453], ["O", 0.2399, 0.3612, 0.8252], ["N", 0.5084, 0.2106, 0.0013], ["O", 0.4614, 0.4092, 0.2618], ["Ga", 0.5737, 0.2978, 0.2835], ["O", 0.8523, 0.3284, 0.0298], ["Ga", 0.0277, 0.6124, 0.9097], ["Ga", 0.8239, 0.3868, 0.1784], ["O", 0.964, 0.1998, 0.4426], ["O", 0.0214, 0.0488, 0.5982], ["O", 0.7875, 0.8649, 0.9005], ["Ga", 0.3887, 0.5523, 0.6477], ["O", 0.7707, 0.1083, 0.0247], ["O", 0.998, 0.6491, 0.5564], ["Ga", 0.1498, 0.0332, 0.93], ["Ga", 0.8585, 0.004, 0.6067], ["Ga", 0.2417, 0.2096, 0.3097], ["O", 0.583, 0.7689, 0.7736], ["N", 0.0318, 0.7613, 0.8339], ["O", 0.5329, 0.9543, 0.4049], ["O", 0.8113, 0.6658, 0.6924], ["O", 0.2152, 0.4868, 0.2165], ["O", 0.2984, 0.8198, 0.3959]]}, "structure_after_r2scan": {"lattice_angstrom": [[11.509, 0.046, -0.187], [0.046, 11.397, 0.038], [-0.187, 0.038, 12.286]], "sites_fractional": [["O", 0.6278, 0.4634, 0.9338], ["Ga", 0.4614, 0.2843, 0.6295], ["N", 0.9962, 0.0111, 0.9784], ["Ga", 0.9482, 0.8913, 0.8667], ["Ga", 0.3051, 0.0742, 0.7104], ["Ga", 0.9033, 0.1665, 0.9742], ["Ga", 0.0686, 0.51, 0.5789], ["O", 0.9246, 0.7277, 0.298], ["O", 0.8206, 0.3468, 0.3188], ["O", 0.4641, 0.0739, 0.7584], ["Ga", 0.9943, 0.7363, 0.6831], ["Ga", 0.613, 0.4492, 0.7761], ["Ga", 0.8473, 0.8746, 0.3243], ["Ga", 0.8702, 0.5333, 0.753], ["O", 0.0222, 0.6405, 0.0901], ["O", 0.8587, 0.1616, 0.6536], ["Ga", 0.2984, 0.8147, 0.6415], ["O", 0.5759, 0.5514, 0.6663], ["Ga", 0.1978, 0.4729, 0.3619], ["O", 0.5961, 0.3643, 0.4092], ["O", 0.3996, 0.5793, 0.8024], ["Ga", 0.7334, 0.9335, 0.0257], ["Ga", 0.5315, 0.9786, 0.2536], ["Ga", 0.1148, 0.3036, 0.9218], ["Ga", 0.3455, 0.4184, 0.1543], ["Ga", 0.6825, 0.894, 0.7907], ["Ga", 0.6681, 0.9089, 0.494], ["Ga", 0.2456, 0.9297, 0.2917], ["O", 0.1124, 0.9582, 0.3968], ["O", 0.4812, 0.1421, 0.5409], ["O", 0.3099, 0.2302, 0.6587], ["O", 0.392, 0.9098, 0.1993], ["Ga", 0.023, 0.0814, 0.3449], ["O", 0.3907, 0.7008, 0.5826], ["O", 0.4361, 0.4234, 0.5572], ["O", 0.0216, 0.5535, 0.7189], ["O", 0.8863, 0.5581, 0.9064], ["Ga", 0.7922, 0.4312, 0.9383], ["O", 0.612, 0.9636, 0.9083], ["N", 0.3015, 0.9729, 0.5875], ["N", 0.0463, 0.4754, 0.4165], ["O", 0.3797, 0.0243, 0.9938], ["Ga", 0.2141, 0.3524, 0.6844], ["Ga", 0.4476, 0.4577, 0.4047], ["Ga", 0.3892, 0.704, 0.4273], ["Ga", 0.9894, 0.2072, 0.5783], ["O", 0.5192, 0.6193, 0.3849], ["Ga", 0.9851, 0.3329, 0.343], ["O", 0.5456, 0.1455, 0.2408], ["O", 0.6459, 0.7534, 0.5256], ["O", 0.3269, 0.8084, 0.7894], ["O", 0.4807, 0.3575, 0.7882], ["O", 0.985, 0.2364, 0.8684], ["O", 0.9804, 0.4009, 0.2021], ["O", 0.6286, 0.9801, 0.1334], ["Ga", 0.0764, 0.4906, 0.1282], ["O", 0.8565, 0.8396, 0.1109], ["Ga", 0.6607, 0.6838, 0.6589], ["Ga", 0.1977, 0.7798, 0.8727], ["Ga", 0.1384, 0.9482, 0.5444], ["O", 0.3166, 0.0729, 0.3469], ["O", 0.6221, 0.2449, 0.6657], ["O", 0.6958, 0.8213, 0.3202], ["O", 0.7786, 0.5718, 0.4064], ["O", 0.07, 0.3351, 0.6207], ["O", 0.2069, 0.6285, 0.933], ["Ga", 0.7741, 0.2956, 0.6682], ["O", 0.829, 0.3839, 0.5573], ["O", 0.2928, 0.3418, 0.3869], ["O", 0.8251, 0.9413, 0.4679], ["O", 0.3218, 0.256, 0.171], ["O", 0.137, 0.808, 0.6251], ["O", 0.6707, 0.3083, 0.1561], ["Ga", 0.3668, 0.8736, 0.0533], ["O", 0.1921, 0.0364, 0.8], ["O", 0.9168, 0.0009, 0.2544], ["O", 0.4514, 0.7586, 0.9932], ["Ga", 0.508, 0.3571, 0.9436], ["Ga", 0.8793, 0.6794, 0.1494], ["O", 0.0963, 0.4446, 0.9896], ["O", 0.0992, 0.2086, 0.2831], ["Ga", 0.2925, 0.5051, 0.8918], ["O", 0.7871, 0.5525, 0.1366], ["O", 0.9186, 0.8896, 0.712], ["N", 0.6904, 0.9688, 0.6479], ["O", 0.215, 0.8775, 0.99], ["Ga", 0.398, 0.0211, 0.4718], ["Ga", 0.4993, 0.0719, 0.9046], ["Ga", 0.5823, 0.089, 0.6519], ["O", 0.1414, 0.9534, 0.1799], ["Ga", 0.4567, 0.727, 0.8511], ["Ga", 0.9388, 0.6119, 0.4058], ["Ga", 0.6629, 0.6821, 0.3889], ["Ga", 0.3549, 0.1734, 0.0502], ["O", 0.3147, 0.5659, 0.4057], ["N", 0.7732, 0.4044, 0.7806], ["O", 0.2328, 0.5026, 0.6302], ["Ga", 0.9935, 0.9422, 0.1247], ["Ga", 0.6374, 0.1537, 0.1048], ["O", 0.2038, 0.1831, 0.99], ["O", 0.3793, 0.433, 0.0079], ["Ga", 0.7475, 0.412, 0.4337], ["O", 0.2239, 0.3723, 0.832], ["N", 0.5114, 0.2048, 0.9982], ["O", 0.4667, 0.4263, 0.2506], ["Ga", 0.5735, 0.3017, 0.2716], ["O", 0.8506, 0.3201, 0.0317], ["Ga", 0.0367, 0.6135, 0.9351], ["Ga", 0.8144, 0.3951, 0.1698], ["O", 0.9575, 0.1985, 0.4313], ["O", 0.0283, 0.0496, 0.5892], ["O", 0.7958, 0.8632, 0.8984], ["Ga", 0.3965, 0.5507, 0.6468], ["O", 0.7706, 0.0981, 0.0256], ["O", 0.992, 0.6596, 0.539], ["Ga", 0.16, 0.0306, 0.9436], ["Ga", 0.8653, 0.0003, 0.6146], ["Ga", 0.2577, 0.2155, 0.3034], ["O", 0.5855, 0.7655, 0.7701], ["N", 0.0384, 0.7555, 0.8439], ["O", 0.5371, 0.9601, 0.4096], ["O", 0.814, 0.6719, 0.696], ["O", 0.2152, 0.4905, 0.2068], ["O", 0.318, 0.8396, 0.3995]]}, "run_times": ["r²SCAN and HSE06 on the channel's crystal in our DFT code (8 atoms): 8 s on 16 vCPUs (Intel Xeon).", "melt, quench and vibrations of the glass with PET-MAD, 6 runs (124 atoms): 2,705 to 3,780 s each on 4 vCPUs (AMD EPYC).", "r²SCAN relaxation of the glass in our DFT code, 6 runs (124 atoms): 162 to 2,187 s each on 16 vCPUs (AMD EPYC, Intel Xeon).", "levels of the glass in our DFT code, once with HSE06 and twice with dielectric-dependent PBE0, 6 runs (124 atoms): 413 to 1,172 s each on 16 vCPUs (AMD EPYC, Intel Xeon).", "melt and quench of the insulator on the channel with PET-MAD, 10 runs (296 atoms): 1,343 to 1,649 s each on 16 vCPUs (AMD EPYC).", "r²SCAN relaxation of the stack in our DFT code, 10 runs (392 atoms): 170 to 544 s each on 16 vCPUs (Intel Xeon)."]}